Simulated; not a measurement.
{"formula": "BaIn6", "space_group": "P4/nbm", "property": "Bader charges", "method": {"name": "r²SCAN, with Bader's analysis of the density", "program": "our DFT code", "known_error": "In our tests on over 100 crystals, our DFT code's and VASP's mean charges of an element differed by 0.01 e in the median, and by about 0.3 e at most, in perchlorates, where our DFT code's match a calculation with all the electrons."}, "notes": ["Sites are numbered by element in the order of the structure's list, and are given only where an element's atoms differ by 0.05 e or more.", "A Bader charge is not an oxidation state: in a salt it's usually smaller, and in an alloy it also counts how the atoms share the space.", "Our own script averages the atoms' charges, and gives any maximum of the density on a bond between two like atoms of a non-metal or metalloid to those atoms.", "Electrons between the atoms, as in an electride, count as an atom's unless the density has a maximum there."], "values": {"mean_charges_e": {"Ba": 1.21, "In": -0.2}, "charges_of_unlike_sites_e": {"In1": -0.44, "In2": -0.08}, "mean_basin_volumes_Å3": {"Ba": 29.4, "In": 30.0}}, "structure": {"origin_choice": 2, "cell": {"a": 6.86, "c": 8.886}, "sites": [["Ba", "2c", 0.75, 0.25, 0], ["In", "4g", 0.25, 0.25, 0.1642], ["In", "8m", 0.0528, 0.9472, 0.3501]], "relaxed_in": "r²SCAN", "starting_structure": "a calculated one from the Alexandria database"}, "ground_state": {"method": "r²SCAN", "program": "our DFT code", "energy_above_hull_meV_per_atom": 36, "magnetic_order": "none"}, "run_times": {"this_property": ["Our DFT code, r²SCAN single point with Bader charges (14 atoms, 200 k-points): 37 s on 4 vCPUs (AMD EPYC)."]}}